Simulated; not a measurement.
{"formula": "Mn2CuZn12", "space_group": "Pmmm", "property": "Bader charges", "method": {"name": "r²SCAN, with Bader's analysis of the density", "program": "our DFT code", "known_error": "In our tests on over 100 crystals, our DFT code's and VASP's mean charges of an element differed by 0.01 e in the median, and by about 0.3 e at most, in perchlorates, where our DFT code's match a calculation with all the electrons."}, "notes": ["Sites are numbered by element in the order of the structure's list, and are given only where an element's atoms differ by 0.05 e or more.", "A Bader charge is not an oxidation state: in a salt it's usually smaller, and in an alloy it also counts how the atoms share the space.", "Our own script averages the atoms' charges, and gives any maximum of the density on a bond between two like atoms of a non-metal or metalloid to those atoms.", "Electrons between the atoms, as in an electride, count as an atom's unless the density has a maximum there.", "The remaining notes are on the crystal's structure and ground state.", "r²SCAN can give a metal moments that are too large, or that the real one lacks, and can choose the wrong order."], "caution": "The crystal's structure or ground state is in some doubt; see the notes after the results.", "values": {"mean_charges_e": {"Mn": 0.47, "Cu": -0.2, "Zn": -0.06}, "charges_of_unlike_sites_e": {"Zn1": 0.08, "Zn2": 0.02, "Zn3": 0.0, "Zn4": -0.05, "Zn5": -0.23, "Zn6": -0.2}, "mean_basin_volumes_Å3": {"Mn": 13.5, "Cu": 13.5, "Zn": 15.0}}, "structure": {"cell": {"a": 2.729, "b": 4.197, "c": 19.307}, "sites": [["Mn", "2q", 0, 0, 0.251], ["Cu", "1a", 0, 0, 0], ["Zn", "2r", 0, 0.5, 0.068], ["Zn", "2r", 0, 0.5, 0.4348], ["Zn", "2s", 0.5, 0, 0.1152], ["Zn", "2s", 0.5, 0, 0.3885], ["Zn", "2t", 0.5, 0.5, 0.1885], ["Zn", "2t", 0.5, 0.5, 0.3141]], "relaxed_in": "r²SCAN", "starting_structure": "a calculated one from the Alexandria database"}, "ground_state": {"method": "r²SCAN", "program": "our DFT code", "energy_above_hull_meV_per_atom": 80, "magnetic_order": "antiferromagnetic", "kind_of_order_is_decided_in_this_method": false}, "notes_on_the_results": {"notes": ["The remaining notes are on the crystal's structure and ground state.", "The magnetic order is undecided, since the lowest states are too close to rank with confidence."]}, "run_times": {"this_property": ["Our DFT code, r²SCAN single point with Bader charges (30 atoms, 208 k-points, spin-polarised): 86 s on 16 vCPUs (AMD EPYC)."]}}